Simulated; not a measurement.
{"formula": "BaFeCr2O8", "space_group": "C2/m", "property": "refractive index and optical absorption", "method": {"name": "r²SCAN+U by independent particles, moved to HSE06's gap, without excitons, local fields, phonons or spin–orbit coupling", "program": "dft", "known_error": "We have no test on magnets, and in our tests on 54 other crystals with direct gaps over 1.2 eV, it missed the refractive index measured below the gap by 3% on average."}, "notes": ["Those differ slightly, which adds to the error of any difference between the runs, and can by itself fail a check.", "In a magnet one shift for all transitions is crude, and those within an ion's own shell, which colour many such crystals, are missing.", "HSE06 can hold up moments and open a false gap in a compound that is really a metal, as many with one d electron or a mixed valence are.", "The onsets share the error of HSE06's gap. In our tests on 44 magnetic insulators of 3d metals, HSE06 missed the measured gap, mostly an edge of absorption, by 0.7 eV on average, and was usually too wide.", "The remaining notes are on the crystal's structure and ground state.", "In our tests on oxides, the gap in r²SCAN with a U missed measured ones by 0.5 eV on average, and was about as often too wide as too narrow.", "r²SCAN+U can choose the wrong magnetic order, or give one to a crystal that really has none."], "caution": "The crystal's structure or ground state is in some doubt; see the notes after the results.", "values": {"refractive_index_at_long_wavelengths": 2.37, "electronic_permittivity": 5.59, "refractive_index_at_589_nm": 1.96, "refractive_index_at_589_nm_by_polarisation": {"at 28° from a": 1.47, "at 23° from c": 2.13, "along b": 2.19}, "birefringence_at_long_wavelengths": 0.491, "birefringence_at_589_nm": 0.723, "abbe_number": null, "onset_of_direct_absorption_at_1_per_μm_eV": 1.18, "onset_above_band_gap_eV": 0.2, "onset_of_direct_absorption_at_10_per_μm_eV": 1.37, "direct_absorption_at_589_nm_per_μm": 0, "efficiency_of_an_ideal_solar_cell_0.5_μm_thick_by_direct_absorption_percent": 19.6}, "structure": {"cell": {"a": 8.575, "b": 5.506, "c": 7.751, "beta": 95.17}, "sites": [["Ba", "2a", 0, 0, 0], ["Fe", "2c", 0, 0, 0.5], ["Cr", "4i", 0.3758, 0, 0.7149], ["O", "4i", 0.2342, 0, 0.5627], ["O", "4i", 0.3127, 0, 0.9083], ["O", "8j", 0.0163, 0.2515, 0.3033]], "relaxed_in": "r²SCAN+U (U = 2.5 eV on Fe and 1 eV on Cr)", "starting_structure": "a calculated one, made by putting other elements into a structure from the Materials Project or the Crystallography Open Database and relaxing it with the learned potential PET-OMat"}, "ground_state": {"method": "r²SCAN+U", "program": "dft", "energy_above_hull_meV_per_atom": 56, "magnetic_order": "ferromagnetic", "kind_of_order_is_decided_in_this_method": false}, "notes_on_the_results": {"notes": ["Every transition is moved up by 0.41 eV, which makes the least direct gap 1.14 eV, as in HSE06. The band gap in HSE06 is 0.98 eV, and without phonons nothing is absorbed between the two.", "The transition across r²SCAN+U's least direct gap, at Γ, is forbidden or nearly so: its Kane energy 2|p|²/m is under 0.01 eV. No transition at that point up to 3.0 eV higher has a mean Kane energy of 1 eV.", "Some polarisation reaches 1 per μm at 1.18 eV, and at 1.50 eV all of them do, a spread of 0.32 eV. The first polarisation lies along b and the last at 19° from c, 90° apart.", "Up to 8 eV, the mean ε₂, smoothed, has 5 peaks, of which the lowest in energy and the most prominent are 4.1 at 1.5 eV, 4.8 at 4.3 eV, 4.5 at 5.0 eV and 4.4 at 6.3 eV.", "The mean index rises by 0.7748 from 656 to 486 nm, for an Abbe number of 1.2, which doesn't count, since the crystal absorbs at or near those wavelengths.", "Sunlight (AM1.5G) offers 49.1 mA/cm² above the band gap of 0.98 eV, of which a film 500 nm thick on a mirror, with no reflection at its front, absorbs 31.2 by direct transitions. With only the radiative loss of a perfect absorber with that gap, a film's efficiency would be 19.6%.", "The remaining notes are on the crystal's structure and ground state.", "The magnetic order is undecided, since the lowest states are too close to rank with confidence.", "The gap depends on the order: in r²SCAN+U and on the same k-points, another state, with opposed spins and no net moment, has a gap that is 0.05 eV wider."]}, "run_times": {"this_property": ["HSE06 single point with band energies (12 atoms, 48 k-points, bands at 6 k-points, spin-polarised): 45 s on 16 vCPUs (AMD EPYC).", "PBEsol+U single point, 2 runs (12 atoms, 18 k-points, spin-polarised): 8 to 9 s each on 4 vCPUs (AMD EPYC).", "PBEsol+U search for the lowest filling of the orbitals (12 atoms, 18 k-points, spin-polarised, light settings): 3.2 min on 4 vCPUs (AMD EPYC).", "HSE06 single point with band energies (12 atoms, 48 k-points, bands at 6 k-points, spin-polarised): 3.5 min on 16 vCPUs (AMD EPYC).", "r²SCAN+U single point with independent-particle optics, 2 runs (12 atoms, 240 k-points, spin-polarised): 40 s (1 k-point for the optics, 37 empty bands) and 7.6 min (59 empty bands) on 16 vCPUs (AMD EPYC).", "Together these used 3.6 vCPU-hours."]}}